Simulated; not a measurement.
{"material": "amorphous GeO₂ on monolayer MoSe₂", "family": "amorphous insulators on monolayer channels", "design": {"channel": "MoSe2", "host": "Ge", "guest": null, "share": 0.4, "nitrogen": 0}, "what": "one periodic stack of amorphous GeO₂ and monolayer MoSe₂, with two interfaces", "formula": "Mo12Ge45H8O94Se24", "method": "A stack is periodic, with one perfect trigonal prismatic sheet of 12 formula units between the two faces of a film of the insulator. The film was melted and quenched alone by the learned potential PET-MAD, with every mass set to 25 u, and four hydrogens on each face, which extra anions balance (two H₂O in an oxide). Restraints kept it within 21 Å, the anions apart, and each hydrogen on an anion near its face. That potential, with D3's dispersion, laid the sheet on the film and set the stack's height. Then r²SCAN+rVV10 relaxed its atoms for up to about eight steps at Γ, and r²SCAN at one other k-point lined up the sheet and the film's middle by the potentials at their atoms. The insulator's edges are medians over 6 cells of the glass alone, which PET-MAD quenched and r²SCAN relaxed. They are from PBE0 with 1/ε∞ of exact exchange, in one snapshot of PET-MAD's zero-point and 300 K vibrations. The sheet is cut from the 2H crystal, as r²SCAN+rVV10 relaxes that. Its edges are the free sheet's in HSE06, each moved as spin–orbit coupling moves r²SCAN's. The code is our DFT code, but for the crystal, the spin–orbit shifts and the glass's ε∞, which are VASP's.", "check_against_measurements": {"summary": "This method failed its check, against 20 barriers for holes by photoemission on MoS₂ and WS₂ of one or more layers. A change of insulator was 1.31 eV off (root mean square), where 0.5 was allowed and predicting no change gives 1.28. The values were 1.0 eV off, and the worst, one each of TiO₂ and ZnO, 2.5 eV. Three changes of channel on silica were 0.95 eV off, against 0.57. Six conduction edges by internal photoemission were from 0.4 eV too low to 1.4 eV too high. These figures are from before hydrogen was tethered to the anions in the melt. The channel's gap, which the barrier for electrons subtracts, is unchecked, as are the density, the permittivity and the bonds.", "properties": {}}, "caveats": ["The barriers rest on the dipoles of the film's faces, which the potential and the assumed amount of hydrogen set, and the standard errors leave that out. The potential feels no long-range field, and nothing keeps a film unpolarised. So a stack's barriers are for the film's middle, between faces whose own can differ by 2 eV. An insulator that is grown on a sheet may meet it quite differently, and its screening of the sheet's gap isn't included.", "A stack has a gap if r²SCAN gives it over 0.3 eV at its one k-point. The others are averaged in, and the mean is unsound if they are the majority.", "By our own rule, a cell is partly crystallised if its cations' strongest Bragg peak is over half a perfect crystal's. Glassy ones have 0.15 to 0.4 of it, and some lie between.", "The hybrid's gaps of these glasses can miss those of real films by about 2 eV either way. Silica's is 9.9 eV against a measured 8.9 (Afanas'ev and Stesmans, 2000).", "The quick quench leaves defects in some films, such as molecules of water, or silicon with under four anions."], "this_stack": {"electron_barrier_ev": 0.495, "hole_barrier_ev": 4.351, "r2scan_gap_at_one_k_point_ev": 1.502}, "mean_of_all_stacks": {"electron_barrier_ev": 0.182, "hole_barrier_ev": 4.664, "percent_with_a_gap": 81.25}, "partly_crystallised": false, "strongest_bragg_peak_of_the_cations": 0.306, "closest_pair_across_without_hydrogen": {"atoms": "Se–O", "angstrom": 2.96}, "hydrogens_on_no_anion": 0, "oxygens_with_two_or_more_hydrogens": 0, "quench_ps": 14.7, "structure_from_learned_potential": {"lattice_angstrom": [[11.46, 0.0, 0.0], [-5.73, 9.924, 0.0], [0.0, 0.0, 27.31]], "sites_fractional": [["Mo", 0.1759, 0.6793, 0.0599], ["Se", 0.8426, 0.345, 0.9992], ["Se", 0.8425, 0.3462, 0.1207], ["Mo", 0.3421, 0.0117, 0.06], ["Se", 0.0097, 0.6798, 0.999], ["Se", 0.009, 0.6793, 0.1203], ["Mo", 0.1774, 0.1791, 0.0598], ["Se", 0.8427, 0.8459, 0.9989], ["Se", 0.8418, 0.845, 0.1204], ["Mo", 0.3418, 0.5121, 0.0591], ["Se", 0.0103, 0.179, 0.0001], ["Se", 0.01, 0.1788, 0.1204], ["Mo", 0.5092, 0.8469, 0.0589], ["Se", 0.1748, 0.5127, 0.9993], ["Se", 0.1763, 0.5125, 0.1204], ["Mo", 0.5095, 0.3452, 0.0596], ["Se", 0.176, 0.0124, 0.999], ["Se", 0.1767, 0.013, 0.1204], ["Mo", 0.6757, 0.6791, 0.0594], ["Se", 0.3428, 0.3452, 0.9987], ["Se", 0.3435, 0.3467, 0.1202], ["Mo", 0.8424, 0.0121, 0.06], ["Se", 0.5091, 0.679, 0.9984], ["Se", 0.5074, 0.6802, 0.1186], ["Mo", 0.6766, 0.1784, 0.0604], ["Se", 0.3415, 0.8456, 0.9988], ["Se", 0.3431, 0.8457, 0.1203], ["Mo", 0.8432, 0.5125, 0.0595], ["Se", 0.5092, 0.1765, 0.0001], ["Se", 0.5092, 0.1792, 0.1207], ["Mo", 0.0097, 0.8462, 0.0598], ["Se", 0.6767, 0.513, 0.9994], ["Se", 0.6764, 0.5122, 0.1196], ["Mo", 0.0094, 0.3458, 0.0602], ["Se", 0.6774, 0.0134, 0.9987], ["Se", 0.6754, 0.0117, 0.1206], ["O", 0.5714, 0.3064, 0.7365], ["O", 0.5163, 0.8344, 0.4502], ["O", 0.1829, 0.071, 0.3987], ["O", 0.7099, 0.4103, 0.8248], ["O", 0.1271, 0.4269, 0.3103], ["O", 0.1994, 0.4987, 0.5932], ["O", 0.5933, 0.6036, 0.2128], ["O", 0.8162, 0.0931, 0.7895], ["O", 0.6375, 0.6621, 0.7816], ["O", 0.3379, 0.8571, 0.8302], ["O", 0.4835, 0.7203, 0.2763], ["Ge", 0.4572, 0.0313, 0.8195], ["O", 0.1064, 0.0494, 0.4999], ["O", 0.1549, 0.3858, 0.5005], ["Ge", 0.7872, 0.9603, 0.5699], ["O", 0.9953, 0.212, 0.715], ["Ge", 0.03, 0.9239, 0.3848], ["O", 0.4615, 0.2148, 0.3645], ["Ge", 0.5987, 0.7736, 0.6574], ["Ge", 0.4155, 0.4639, 0.4531], ["O", 0.2703, 0.2501, 0.7475], ["Ge", 0.1528, 0.2267, 0.4986], ["Ge", 0.7329, 0.4042, 0.7616], ["Ge", 0.1592, 0.2472, 0.7032], ["O", 0.3557, 0.0312, 0.5019], ["O", 0.7355, 0.9638, 0.2822], ["Ge", 0.5274, 0.9745, 0.7097], ["O", 0.0327, 0.9297, 0.2261], ["O", 0.0943, 0.8026, 0.4948], ["O", 0.5348, 0.0692, 0.762], ["O", 0.3218, 0.4383, 0.2472], ["O", 0.2748, 0.3093, 0.3446], ["Ge", 0.396, 0.7469, 0.8105], ["Ge", 0.0937, 0.0731, 0.5946], ["Ge", 0.7583, 0.6918, 0.7365], ["Ge", 0.771, 0.4701, 0.6047], ["Ge", 0.3545, 0.7, 0.4571], ["O", 0.3378, 0.695, 0.5206], ["Ge", 0.0709, 0.6927, 0.6365], ["O", 0.0907, 0.1832, 0.2635], ["O", 0.5569, 0.861, 0.7867], ["Ge", 0.7769, 0.1354, 0.278], ["O", 0.6428, 0.5937, 0.8782], ["Ge", 0.2185, 0.7128, 0.7265], ["Ge", 0.188, 0.9638, 0.5185], ["O", 0.2091, 0.4212, 0.8924], ["O", 0.815, 0.1227, 0.5807], ["O", 0.6313, 0.9096, 0.6956], ["O", 0.8399, 0.3394, 0.748], ["Ge", 0.7777, 0.2337, 0.5503], ["O", 0.3733, 0.1202, 0.8293], ["O", 0.8961, 0.6126, 0.6342], ["O", 0.5561, 0.3237, 0.9067], ["O", 0.7747, 0.9249, 0.5077], ["O", 0.8416, 0.2735, 0.4909], ["Ge", 0.5215, 0.454, 0.5576], ["O", 0.0693, 0.7966, 0.3866], ["O", 0.7155, 0.8732, 0.8602], ["Ge", 0.6158, 0.7028, 0.8414], ["Ge", 0.6015, 0.8418, 0.3167], ["O", 0.5578, 0.3028, 0.469], ["O", 0.6357, 0.1517, 0.2675], ["Ge", 0.4885, 0.1893, 0.518], ["Ge", 0.6223, 0.5954, 0.3619], ["O", 0.9481, 0.1857, 0.888], ["O", 0.233, 0.7203, 0.426], ["Ge", 0.4824, 0.5703, 0.2618], ["Ge", 0.0118, 0.3764, 0.473], ["Ge", 0.593, 0.9695, 0.411], ["Ge", 0.2048, 0.3383, 0.2923], ["O", 0.0512, 0.8624, 0.8369], ["O", 0.9057, 0.8923, 0.4273], ["O", 0.9131, 0.8364, 0.7491], ["O", 0.997, 0.1701, 0.4638], ["O", 0.4223, 0.6738, 0.6588], ["Ge", 0.3097, 0.2237, 0.8069], ["O", 0.3036, 0.2915, 0.462], ["Ge", 0.2968, 0.1696, 0.3536], ["O", 0.1525, 0.7147, 0.5815], ["O", 0.1095, 0.8445, 0.667], ["Ge", 0.575, 0.2443, 0.412], ["O", 0.8017, 0.5651, 0.7366], ["Ge", 0.8469, 0.5206, 0.3795], ["O", 0.8653, 0.2155, 0.3317], ["O", 0.7284, 0.3489, 0.3853], ["Ge", 0.2185, 0.0096, 0.6848], ["Ge", 0.1818, 0.5978, 0.5486], ["Ge", 0.33, 0.5157, 0.6298], ["O", 0.3495, 0.8709, 0.7042], ["O", 0.4627, 0.4953, 0.6096], ["O", 0.4415, 0.6572, 0.8511], ["O", 0.6919, 0.7016, 0.6803], ["O", 0.6303, 0.3696, 0.6411], ["O", 0.9244, 0.5706, 0.4367], ["O", 0.9763, 0.9419, 0.3263], ["O", 0.4931, 0.5342, 0.5089], ["O", 0.3508, 0.5609, 0.429], ["O", 0.4386, 0.3857, 0.8238], ["O", 0.1793, 0.9841, 0.5831], ["O", 0.5376, 0.5086, 0.309], ["O", 0.6406, 0.7562, 0.3613], ["Ge", 0.8648, 0.0051, 0.4548], ["Ge", 0.0582, 0.8453, 0.7738], ["O", 0.7855, 0.6222, 0.3581], ["O", 0.0587, 0.3485, 0.8037], ["O", 0.923, 0.9577, 0.5984], ["O", 0.6029, 0.1589, 0.5493], ["O", 0.0302, 0.394, 0.4097], ["Ge", 0.5867, 0.4282, 0.8563], ["Ge", 0.923, 0.2522, 0.7645], ["O", 0.8723, 0.1984, 0.2246], ["O", 0.1512, 0.2273, 0.567], ["Ge", 0.987, 0.3797, 0.3481], ["O", 0.5974, 0.1127, 0.6691], ["O", 0.3734, 0.1366, 0.6653], ["O", 0.291, 0.6427, 0.7647], ["O", 0.5369, 0.9278, 0.3498], ["O", 0.2485, 0.4009, 0.6766], ["O", 0.0555, 0.5359, 0.5034], ["O", 0.8504, 0.3819, 0.5855], ["Ge", 0.0865, 0.0306, 0.2784], ["O", 0.1328, 0.1044, 0.663], ["O", 0.5544, 0.0898, 0.43], ["O", 0.2514, 0.0797, 0.2973], ["O", 0.6444, 0.8287, 0.5972], ["O", 0.1659, 0.1803, 0.8424], ["Ge", 0.6835, 0.986, 0.8261], ["O", 0.5981, 0.0591, 0.8567], ["O", 0.0971, 0.7182, 0.7639], ["O", 0.194, 0.9947, 0.7485], ["O", 0.1291, 0.6124, 0.6773], ["O", 0.435, 0.2763, 0.5563], ["O", 0.9494, 0.5072, 0.3349], ["O", 0.7647, 0.0299, 0.4128], ["Ge", 0.0993, 0.2853, 0.8559], ["O", 0.5434, 0.4884, 0.4111], ["Ge", 0.0832, 0.7174, 0.4405], ["Ge", 0.5461, 0.2309, 0.6785], ["O", 0.6969, 0.5193, 0.5594], ["H", 0.5787, 0.1303, 0.2959], ["H", 0.955, 0.1955, 0.2291], ["H", 0.9771, 0.837, 0.2361], ["H", 0.6255, 0.6937, 0.2008], ["H", 0.9241, 0.2426, 0.9062], ["H", 0.4778, 0.3108, 0.9247], ["H", 0.1242, 0.8557, 0.8518], ["H", 0.2893, 0.4889, 0.8754]]}, "structure_after_r2scan": {"lattice_angstrom": [[11.46, 0.0, 0.0], [-5.73, 9.924, 0.0], [0.0, 0.0, 27.31]], "sites_fractional": [["Mo", 0.225, 0.7035, 0.0611], ["Se", 0.8914, 0.3693, 0.0001], ["Se", 0.892, 0.3714, 0.1223], ["Mo", 0.3908, 0.0359, 0.0616], ["Se", 0.0584, 0.7039, 0.0001], ["Se", 0.0577, 0.7034, 0.1217], ["Mo", 0.2249, 0.2025, 0.0613], ["Se", 0.8916, 0.8701, 0.9996], ["Se", 0.8894, 0.868, 0.1214], ["Mo", 0.3901, 0.5361, 0.0605], ["Se", 0.0581, 0.2034, 0.0013], ["Se", 0.0574, 0.2026, 0.1221], ["Mo", 0.5579, 0.8713, 0.0601], ["Se", 0.2237, 0.5372, 0.0001], ["Se", 0.2251, 0.537, 0.1221], ["Mo", 0.5584, 0.3695, 0.0611], ["Se", 0.2253, 0.0366, 0.0002], ["Se", 0.2243, 0.0362, 0.1223], ["Mo", 0.7247, 0.7025, 0.0599], ["Se", 0.3907, 0.3689, 0.0005], ["Se", 0.3915, 0.3702, 0.1219], ["Mo", 0.8901, 0.0354, 0.0611], ["Se", 0.5572, 0.7032, 0.9993], ["Se", 0.5577, 0.7046, 0.1198], ["Mo", 0.726, 0.2032, 0.0618], ["Se", 0.3904, 0.8704, 0.9999], ["Se", 0.3919, 0.8697, 0.122], ["Mo", 0.8914, 0.5364, 0.0606], ["Se", 0.5589, 0.2009, 0.0016], ["Se", 0.5584, 0.2033, 0.1226], ["Mo", 0.0579, 0.8704, 0.061], ["Se", 0.7244, 0.535, 0.9996], ["Se", 0.7254, 0.5368, 0.1213], ["Mo", 0.0581, 0.3708, 0.0614], ["Se", 0.7254, 0.0378, 0.9998], ["Se", 0.7237, 0.0351, 0.1221], ["O", 0.5589, 0.2947, 0.7362], ["O", 0.5027, 0.8367, 0.4481], ["O", 0.1698, 0.0679, 0.4011], ["O", 0.6973, 0.3997, 0.8243], ["O", 0.1146, 0.4308, 0.3088], ["O", 0.1883, 0.4978, 0.5909], ["O", 0.5961, 0.5866, 0.2209], ["O", 0.8007, 0.0785, 0.7892], ["O", 0.6252, 0.65, 0.7806], ["O", 0.3257, 0.8463, 0.8279], ["O", 0.4797, 0.7173, 0.2754], ["Ge", 0.4459, 0.0201, 0.818], ["O", 0.0967, 0.048, 0.5002], ["O", 0.1457, 0.3853, 0.4982], ["Ge", 0.7762, 0.9578, 0.5693], ["O", 0.9856, 0.1998, 0.7193], ["Ge", 0.0172, 0.9234, 0.3846], ["O", 0.4492, 0.2357, 0.368], ["Ge", 0.587, 0.7653, 0.6563], ["Ge", 0.405, 0.4654, 0.4553], ["O", 0.277, 0.2547, 0.7404], ["Ge", 0.1426, 0.2256, 0.497], ["Ge", 0.7205, 0.393, 0.7615], ["Ge", 0.1493, 0.245, 0.7028], ["O", 0.345, 0.0249, 0.5019], ["O", 0.7339, 0.964, 0.282], ["Ge", 0.5171, 0.9663, 0.7087], ["O", 0.0387, 0.9368, 0.2261], ["O", 0.0821, 0.7998, 0.4942], ["O", 0.5276, 0.0604, 0.7611], ["O", 0.3127, 0.4356, 0.2489], ["O", 0.2471, 0.3072, 0.3486], ["Ge", 0.3822, 0.7347, 0.8089], ["Ge", 0.084, 0.0729, 0.5925], ["Ge", 0.7433, 0.6787, 0.7348], ["Ge", 0.7581, 0.4665, 0.6046], ["Ge", 0.342, 0.7008, 0.4555], ["O", 0.3252, 0.6993, 0.519], ["Ge", 0.0584, 0.6915, 0.6356], ["O", 0.0798, 0.1839, 0.2643], ["O", 0.5438, 0.8487, 0.7855], ["Ge", 0.771, 0.1341, 0.2773], ["O", 0.6262, 0.5793, 0.8774], ["Ge", 0.2062, 0.7088, 0.7257], ["Ge", 0.1771, 0.9605, 0.5178], ["O", 0.2021, 0.3861, 0.8943], ["O", 0.8053, 0.1204, 0.5811], ["O", 0.6208, 0.9009, 0.6947], ["O", 0.8291, 0.3295, 0.7484], ["Ge", 0.7682, 0.2312, 0.5503], ["O", 0.3618, 0.1093, 0.825], ["O", 0.8836, 0.6121, 0.6323], ["O", 0.538, 0.3076, 0.9054], ["O", 0.7617, 0.9248, 0.507], ["O", 0.8321, 0.2704, 0.491], ["Ge", 0.501, 0.4417, 0.5602], ["O", 0.0556, 0.7954, 0.3863], ["O", 0.6987, 0.8573, 0.8597], ["Ge", 0.5995, 0.6877, 0.8405], ["Ge", 0.5971, 0.8409, 0.3148], ["O", 0.5505, 0.2997, 0.471], ["O", 0.6271, 0.1463, 0.2677], ["Ge", 0.4775, 0.1827, 0.5185], ["Ge", 0.6112, 0.5979, 0.3653], ["O", 0.9354, 0.1482, 0.8858], ["O", 0.218, 0.716, 0.4241], ["Ge", 0.4751, 0.5634, 0.2642], ["Ge", 0.0011, 0.3755, 0.4719], ["Ge", 0.5799, 0.97, 0.4079], ["Ge", 0.1915, 0.3393, 0.2931], ["O", 0.0236, 0.8558, 0.8341], ["O", 0.8906, 0.8909, 0.4265], ["O", 0.8977, 0.8257, 0.7445], ["O", 0.9869, 0.168, 0.4625], ["O", 0.4104, 0.6688, 0.6565], ["Ge", 0.3031, 0.2148, 0.8008], ["O", 0.295, 0.2909, 0.4612], ["Ge", 0.2814, 0.1755, 0.3569], ["O", 0.1411, 0.7143, 0.5807], ["O", 0.0976, 0.8426, 0.6663], ["Ge", 0.5624, 0.2462, 0.4123], ["O", 0.7881, 0.5528, 0.7352], ["Ge", 0.8334, 0.5192, 0.3793], ["O", 0.8561, 0.2144, 0.3317], ["O", 0.7172, 0.3475, 0.3863], ["Ge", 0.2058, 0.0081, 0.6831], ["Ge", 0.1707, 0.5986, 0.5473], ["Ge", 0.3125, 0.5089, 0.6297], ["O", 0.3388, 0.8655, 0.7036], ["O", 0.4372, 0.4714, 0.6136], ["O", 0.4245, 0.641, 0.8484], ["O", 0.6737, 0.6866, 0.6789], ["O", 0.6202, 0.3632, 0.6415], ["O", 0.9106, 0.5698, 0.4366], ["O", 0.967, 0.943, 0.326], ["O", 0.4671, 0.5252, 0.5141], ["O", 0.3428, 0.5622, 0.4291], ["O", 0.4286, 0.3748, 0.8204], ["O", 0.1682, 0.9816, 0.5824], ["O", 0.5121, 0.5018, 0.3166], ["O", 0.6357, 0.7611, 0.362], ["Ge", 0.8511, 0.0046, 0.4538], ["Ge", 0.0433, 0.8423, 0.7718], ["O", 0.7723, 0.6207, 0.358], ["O", 0.0373, 0.3349, 0.8093], ["O", 0.9136, 0.9565, 0.5969], ["O", 0.593, 0.1528, 0.5492], ["O", 0.0173, 0.3947, 0.4089], ["Ge", 0.5717, 0.4142, 0.8559], ["Ge", 0.9093, 0.2408, 0.7674], ["O", 0.8672, 0.204, 0.2247], ["O", 0.1407, 0.2277, 0.5653], ["Ge", 0.975, 0.38, 0.347], ["O", 0.586, 0.1039, 0.6677], ["O", 0.3632, 0.1279, 0.6637], ["O", 0.2759, 0.6332, 0.7624], ["O", 0.5296, 0.9275, 0.3465], ["O", 0.2154, 0.3992, 0.6759], ["O", 0.0432, 0.5334, 0.5028], ["O", 0.8389, 0.3799, 0.5852], ["Ge", 0.0806, 0.0338, 0.2788], ["O", 0.1241, 0.1054, 0.6607], ["O", 0.5324, 0.0853, 0.425], ["O", 0.2445, 0.0877, 0.3005], ["O", 0.6355, 0.8229, 0.5964], ["O", 0.1501, 0.1633, 0.8304], ["Ge", 0.6691, 0.9719, 0.8263], ["O", 0.5839, 0.0458, 0.856], ["O", 0.088, 0.7189, 0.7633], ["O", 0.1773, 0.9949, 0.7467], ["O", 0.1153, 0.6102, 0.6762], ["O", 0.4194, 0.2646, 0.5572], ["O", 0.9362, 0.5072, 0.3348], ["O", 0.7519, 0.035, 0.4134], ["Ge", 0.0853, 0.2602, 0.856], ["O", 0.5453, 0.5021, 0.4182], ["Ge", 0.0698, 0.7153, 0.4395], ["Ge", 0.5351, 0.2221, 0.6778], ["O", 0.6771, 0.5117, 0.5606], ["H", 0.5601, 0.1007, 0.2928], ["H", 0.9488, 0.1983, 0.2275], ["H", 0.9744, 0.8437, 0.2332], ["H", 0.6063, 0.6534, 0.1968], ["H", 0.9476, 0.1439, 0.9207], ["H", 0.4778, 0.3162, 0.9282], ["H", 0.0925, 0.8506, 0.8528], ["H", 0.2739, 0.4628, 0.8771]]}, "definitions": "The barrier for holes is the channel's valence edge less the insulator's, and that for electrons is the insulator's conduction edge less the channel's. By our own rule, the glass's valence edge passes over one filled level for every 20 anions, which in oxides usually puts it 0.2 to 0.7 eV under the highest, and with nitrogen can put it further. Its conduction edge passes over up to as many empty levels that are spread over fewer than ten atoms.", "run_times": ["r²SCAN and HSE06 on the channel in our DFT code, 2 runs (3 to 12 atoms): 10 to 58 s each on 16 vCPUs (AMD EPYC).", "melt, quench and vibrations of the glass with PET-MAD, 6 runs (114 atoms): 2,234 to 2,953 s each on 4 vCPUs (AMD EPYC).", "r²SCAN relaxation of the glass in our DFT code, 6 runs (114 atoms): 148 to 634 s each on 16 vCPUs (AMD EPYC, Intel Xeon).", "levels of the glass in our DFT code, once with HSE06 and twice with dielectric-dependent PBE0, 6 runs (114 atoms): 408 to 4,064 s each on 16 vCPUs (AMD EPYC, Intel Xeon).", "melt and quench of the film with PET-MAD, 16 runs (147 atoms): 1,257 to 2,269 s each on 4 vCPUs (AMD EPYC, Intel Xeon).", "relaxation of the sheet on the film with PET-MAD and D3, 16 runs (183 atoms): 307 to 753 s each on 4 vCPUs (AMD EPYC, Intel Xeon).", "r²SCAN+rVV10 relaxation of the stack in our DFT code, 16 runs (183 atoms): 97 to 170 s each on 16 vCPUs (AMD EPYC)."]}